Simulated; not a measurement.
{"formula": "SrCrN3", "space_group": "Cmcm", "property": "magnetic moments under pressure", "method": {"name": "r²SCAN, from cells of slightly less and more volume with the shape and atoms relaxed, at 0 K", "program": "dft", "known_error": "In our tests of r²SCAN on three strongly magnetic metals, the net moment's fall with pressure was within 12% of the measured one in two of them, but three times too small in YFe₂, and in 29 crystals whose d ln m/d ln V was 1 or more, another meta-GGA found no magnetic order in half, and typically differed by a factor of two in the rest."}, "notes": ["The remaining notes are on the crystal's structure and ground state.", "r²SCAN can give a metal moments that are too large, or that the real one lacks, and can choose the wrong order."], "caution": "Some of these results are doubtful; see the notes after them.", "values": {"log_moment_slope_with_log_volume": 1.45, "hydrostatic_bulk_modulus_GPa": 96.3}, "structure": {"cell": {"a": 4.141, "b": 12.067, "c": 5.58}, "sites": [["Sr", "4c", 0, 0.3681, 0.25], ["Cr", "4c", 0, 0.0907, 0.25], ["N", "4a", 0, 0, 0], ["N", "8g", 0.1557, 0.6828, 0.25]], "relaxed_in": "r²SCAN", "starting_structure": "a calculated one from the Open Quantum Materials Database"}, "ground_state": {"method": "r²SCAN", "program": "dft", "energy_above_hull_meV_per_atom": 123, "magnetic_order": "ferromagnetic", "kind_of_order_is_decided_in_this_method": false}, "notes_on_the_results": {"notes": ["With 2% less and more volume (steps of 0.02 in ln V), and the shape and atoms relaxed, in the same magnetic order, the pressure changes by +2.01 and −1.84 GPa, which is a bulk modulus of 96.3 GPa. Each 1% of volume changes a by 0.22%, b by 0.42% and c by 0.36%.", "The integral of the spin density's size, which is 0.42 μB per atom, changes by −2.85% when squeezed and by +2.97% when stretched, so d ln m/d ln V is 1.45. The net moment doesn't change.", "Its elastic constants didn't settle whether the structure is mechanically stable, and these results are for it with its symmetry kept.", "The remaining notes are on the crystal's structure and ground state.", "The magnetic order is undecided, since the lowest states are too close to rank with confidence.", "The ground state's bands, in r²SCAN, touch or overlap only slightly, and that functional can close a real gap."]}, "run_times": {"this_property": ["r²SCAN relaxation in a fixed cell, 6 runs (10 atoms, 576 k-points, spin-polarised): from 34 s (2 steps) to 66 s (5 steps) on 16 vCPUs (Intel Xeon), summing to 4.5 min."]}}